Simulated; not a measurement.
{"material": "amorphous Ta₅₂Ga₃₅Nb₁₃ oxide", "nominal_atomic_percent": {"Ga": 11.11, "Nb": 4.13, "O": 68.25, "Ta": 16.51}, "how_its_cells_were_made": "The learned potential PET-MAD-S 1.6 cooled 6 melts of about 101 atoms (starting temperature 4100 to 4500 K) at 90 to 99 K/ps, with its pressure corrected to DFT's, to 45% of their starting temperature, and then to 300 K in a few ps. VASP, in r²SCAN+rVV10 without spin, then relaxed each glass's atoms and volume at 0 K. Springs kept the hot anions from pairing. So fast a quench leaves more disorder than a real glass has, and the composition may really crystallise or unmix.", "cell": "Number 5 of 6. One cell's values scatter about the glass's.", "atoms_in_the_cell": {"Ga": 11, "Nb": 5, "O": 69, "Ta": 16}, "structure": {"method": "A learned potential's quench, last relaxed in r²SCAN+rVV10 by our DFT code.", "cubic_cell_side_angstrom": 11.373, "positions_angstrom": {"Ga": [[2.5, 8.14, 8.8], [5.61, 4.17, 2.79], [2.37, 4.74, 3.8], [10.07, 5.18, 5.08], [6.82, 2.23, 7.95], [5.09, 3.9, 0.18], [4.99, 1.16, 1.25], [9.34, 8.06, 0.45], [7.92, 9.56, 9.83], [4.72, 6.91, 3.54], [9.96, 9.77, 4.27]], "Nb": [[0.26, 6.69, 1.92], [1.41, 10.64, 5.66], [11.36, 10.56, 9.16], [4.36, 10.22, 10.03], [7.92, 9.43, 6.47]], "O": [[9.2, 5.72, 3.56], [6.07, 9.26, 5.81], [0.55, 11.07, 7.23], [3.12, 10.02, 6.02], [7.48, 5.99, 8.71], [1.52, 1.18, 0.71], [8.03, 6.9, 1.26], [3.9, 4.85, 8.29], [1.41, 0.59, 4.29], [1.71, 7.28, 0.97], [2.36, 4.78, 5.61], [7.46, 0.53, 3.52], [1.27, 6.2, 3.4], [6.2, 5.1, 1.21], [6.4, 2.45, 0.03], [11.24, 4.11, 4.23], [2.8, 6.7, 9.84], [5.48, 7.22, 10.92], [8.2, 7.7, 10.26], [5.11, 1.68, 8.39], [0.04, 1.1, 9.63], [4.26, 0.6, 10.94], [9.65, 10.04, 9.08], [10.25, 5.42, 9.03], [4.3, 7.65, 1.97], [9.75, 10.76, 2.79], [5.9, 4.81, 10.02], [7.54, 9.1, 2.59], [6.36, 0.01, 1.31], [10.91, 4.85, 1.57], [6.34, 3.89, 7.19], [10.61, 6.77, 11.36], [8.56, 3.23, 1.8], [7.28, 1.39, 6.41], [2.91, 11.26, 9.01], [8.86, 8.29, 4.66], [5.34, 6.91, 7.09], [9.07, 10.63, 5.72], [8.64, 9.76, 0.25], [1.34, 5.25, 8.27], [2.22, 2.88, 8.73], [2.16, 3.18, 2.94], [3.69, 3.12, 10.6], [8.76, 4.99, 6.38], [4.72, 2.92, 1.78], [11.11, 1.88, 2.19], [9.24, 2.67, 4.39], [3.85, 7.72, 4.86], [8.87, 7.95, 7.26], [2.46, 7.54, 7.02], [6.13, 9.96, 10.26], [0.95, 8.97, 9.07], [3.37, 9.04, 11.01], [10.33, 2.95, 11.04], [6.51, 6.65, 3.82], [4.12, 9.03, 8.39], [10.99, 6.29, 6.31], [9.02, 0.93, 0.46], [0.31, 9.4, 4.86], [7.39, 10.06, 8.07], [1.0, 4.57, 10.74], [4.16, 5.16, 3.43], [8.49, 4.68, 10.96], [8.04, 2.33, 9.3], [3.57, 0.65, 2.41], [10.28, 7.98, 2.25], [11.24, 10.56, 11.18], [3.58, 5.26, 0.19], [6.42, 3.31, 4.14]], "Ta": [[3.51, 1.66, 9.3], [5.67, 5.3, 8.1], [1.46, 5.98, 6.66], [8.22, 2.62, 11.18], [7.55, 1.95, 4.65], [8.11, 7.28, 3.2], [10.16, 3.37, 2.77], [4.44, 8.52, 6.4], [2.62, 4.62, 9.77], [10.52, 4.89, 10.84], [9.09, 6.16, 7.75], [11.08, 1.03, 0.11], [3.62, 7.17, 0.33], [7.04, 6.2, 11.01], [8.03, 10.76, 1.88], [1.92, 1.41, 2.6]]}}, "density": {"method": "The volume that VASP's r²SCAN+rVV10 gave after the learned potential's quench.", "known_error": "It was 4% from the measured density (root mean square) in 45 oxide glasses and dense films.", "g_per_cm3": 5.9}, "thermal_conductivity": {"method": "Calculated by the harmonic theory of Allen and Feldman, in r²SCAN+rVV10 without spin, by our plane-wave PAW DFT code. That relaxed the cell's atoms again at its volume, to 0.003 eV/Å, and found its force constants by perturbation theory, at 500 eV and Γ. They were interpolated to 4×4×4 wavevectors, with the long-ranged forces of the Born charges. A mode's diffusivity sums its couplings to the others by the heat flux, and we gave that sum's delta function a Gaussian's standard deviation of 1.1 meV, which is four spacings of the lower half of the modes. The modes have Bose–Einstein statistics, and the structure is frozen at every temperature. Anharmonicity, the long free paths of sound waves, any electrons' heat and a film's interfaces are left out.", "known_error": "It usually reads low, and it failed its check on films. For about 55 bulk oxide glasses at room temperature, it gave a median 0.8 of the measured value, and 0.65 to 1.1 for eight in ten. About a quarter of those were measured as diffusivities, which we multiplied by our own heat capacities. For 19 oxide and nitride films the median was 0.8 too, but that range was 0.5 to 1.6, and it predicted the changes between one laboratory's films no better than assuming none. In–Zn and In–Ga–Zn oxides read 0.45 to 0.75, and no oxide of Hf or Zr could be checked. Other temperatures are nearly unchecked, and the cold values can be much lower still, as Si₃N₄'s was at 100 K.", "at_300_k_w_per_m_k": 0.604, "along_x_y_and_z_at_300_k_w_per_m_k": [0.664, 0.566, 0.582], "by_temperature_w_per_m_k": {"100 K": 0.337, "150 K": 0.438, "200 K": 0.509, "250 K": 0.563, "300 K": 0.604, "400 K": 0.66, "500 K": 0.694, "600 K": 0.715}}, "dielectric_response": {"method": "Perturbation theory in r²SCAN+rVV10 by our DFT code, on a shifted 2×2×2 mesh, with the ions' part from the harmonic modes at Γ. One soft mode can dominate that part in a cell.", "known_error": "These weren't themselves checked against measurements. In 356 oxide cells both constants were a median 2% above those of a method in VASP, whose static constant erred by about 25% against measured oxides. That one was 1.6 to 1.8 times too high for five of nine films with much La or Zr, and only 0.4 to 0.6 of the four highest measured constants, those of Nb₂O₅, SrTa₂O₆, LaLuO₃ and a bismuth borate.", "electronic_dielectric_constant": 3.72, "static_dielectric_constant": 14.4, "mean_born_charges_e": {"Ga": 3.3, "Nb": 5.29, "O": -2.23, "Ta": 5.69}}, "run_times": ["r²SCAN+rVV10 relaxation, perturbation theory with a field and Allen–Feldman sums in our DFT code (101 atoms): 549 s on 16 vCPUs (AMD EPYC)."]}